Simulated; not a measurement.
{"formula": "BaRu2Sn2B", "space_group": "P4/mmm", "property": "Mössbauer parameters", "of": {"nucleus": "119Sn"}, "method": {"name": "r²SCAN", "program": "dft", "known_error": "In our tests its isomer shifts missed 27 measured ones by 0.12 mm/s on average, and its splittings were typically a quarter off, and too large for tin(II)."}, "notes": ["The parameters are for atoms at rest. Velocities are for the γ ray of 23.87 keV. The splitting has the sign of eQVzz, for the excited level's tabulated quadrupole moment Q of −132 mb (Stone, IAEA, INDC(NDS)-0833, 2021).", "The isomer shift is against CaSnO₃ or SnO₂, from the density at the nucleus by a straight line that is fitted to the measured shifts of 27 sites. How well it ranks similar crystals hasn't been tested.", "Spin–orbit coupling is left out, which can move the gradients at and beside Sn. In our tests it moved some heavy elements' by next to nothing, and Bi's in Bi₂Se₃ by over half."], "values": {"sites": {"Sn": {"isomer_shift_mm_per_s": 1.93, "quadrupole_splitting_mm_per_s": -0.31, "Vzz_1e21_V_per_m2": 3.78, "asymmetry": 0, "Vzz_axis": "along c"}}}, "structure": {"cell": {"a": 4.29, "c": 6.687}, "sites": [["Ba", "1a", 0, 0, 0], ["Ru", "2e", 0, 0.5, 0.5], ["Sn", "2h", 0.5, 0.5, 0.2553], ["B", "1b", 0, 0, 0.5]], "relaxed_in": "r²SCAN", "starting_structure": "a calculated one from the Alexandria database"}, "ground_state": {"method": "r²SCAN", "program": "dft", "energy_above_hull_meV_per_atom": 86, "magnetic_order": "none"}, "notes_on_the_results": {"notes": ["By Löwdin's projections, Sn's valence shell holds 1.33 s and 2.58 p electrons, of which the p orbital along the axis of Vzz holds 0.83 electrons, and the two across it 0.88 each on average. These counts move charge from anions to cations, so they compare only between sites with like neighbours, and to about 0.03 electron. In our tests an imbalance of under 0.2 electron followed the gradient poorly. In a few test crystals an s electron was worth about +3.6 mm/s of shift, and a p electron −0.4."]}, "run_times": {"this_property": ["r²SCAN single point with electric field gradients (6 atoms, 3,136 k-points): 12 s on 16 vCPUs (Intel Xeon).", "r²SCAN single point with electric field gradients (6 atoms, 1,536 k-points): 36 s on 4 vCPUs (Intel Xeon).", "r²SCAN single point (6 atoms, 720 k-points): 24 s on 4 vCPUs (Intel Xeon).", "Together these used 7.2 vCPU-minutes."]}}